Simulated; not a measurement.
{"property": "adsorption energy", "adsorbate": "HfCl4", "adsorbate_name": "hafnium tetrachloride", "adsorbate_formula": "Cl4Hf", "surface": "bare α-Al₂O₃(0001)", "series": ["Adsorption of compounds of Hf on bare α-Al₂O₃(0001), changing the ligands", "Adsorption of the compounds MCl4 on bare α-Al₂O₃(0001), changing the central atom M", "Adsorption of HfCl4 on bare oxides, changing the oxide", "Adsorption of HfCl4 on bare Al₂O₃, changing its form and face", "Adsorption of HfCl4 on α-Al₂O₃(0001), changing how the surface is ended"], "definition": "The energy of the slab with one adsorbate, less those of the relaxed clean slab and the free adsorbate, so that a negative one means binding. It has no zero-point, thermal or spin–orbit term.", "method": "Plane-wave PAW DFT, with a dipole correction and Gaussian smearing of 0.01 eV, extrapolated to none. r²SCAN+rVV10 relaxed the slabs at a cutoff of 570 eV with the Γ point. rev-vdW-DF2, RPBE-D3, HSE06-D3 and ωB97M-V are self-consistent single points on those structures, at 510 eV (570 for ωB97M-V). D3 is the dftd3 library's, with zero damping for RPBE and Becke–Johnson damping for HSE06. The free adsorbate is in a box, at Γ. The DFT code's cutoffs are the middle of a smooth edge, and its single points have its search for lower electronic states. The slab's runs have no spin, and that with the adsorbate was tested for a magnetic state.", "slab": "The slab was cut from the bulk crystal, with 4 Al–O₃–Al layers, of which the lowest is held. Its back is bare and relaxed. Its cell has 56 Al and 84 O, and one adsorbate on one side, which is 0.73 per nm².", "search": "The learned potential PET-MAD with D3 and another learned potential proposed poses from 208 starts and 48 further moves. DFT took a few steps in 6 trials, and went on to relax 3. The search was for the whole molecule, and didn't look for its reactions, whose products may lie much lower. Starts were put in contact, so a barrier may lie between the gas and a structure here.", "known_errors": "Against 25 measured energies of small molecules on bare MgO, TiO₂ and ZnO, r²SCAN+rVV10 passed our check. It missed them by 0.12 eV on average (20% of their mean), always binding too strongly, and changes between like cases by 0.08 eV (23%). The other methods' errors in the energies were 9% in rev-vdW-DF2, 17% in RPBE-D3, 24% in HSE06-D3 and 19% in ωB97M-V. None of those adsorbates had Cl or Hf, so this case counts as unchecked. In 76 adsorptions of molecules on silicon and, less often, its oxide and nitride, mostly weak ones, the mean differences from our values corrected to CCSD(T) were 8% (0.05 eV) for r²SCAN+rVV10, 10% for rev-vdW-DF2, 12% for ωB97M-V, 15% for RPBE-D3 and 17% for HSE06-D3. In 70 random cases, two searches that were at least as thorough as this one differed by over 0.05 eV in five (by up to 1.2 eV, or about 50%), and in a sixth only one of them found a minimum with the molecule whole. So a lower structure is missed in a few per cent or more. In 25 cases, 1.3 to 2 times the area moved the energy by 0.02 eV on average (1%), and 0.19 at most. In 27 cases on nine crystalline faces, a slab half as thick again moved it by 0.01 eV on average (1%) and 0.08 at most, but on rutile TiO₂(110) the thickness moved it by up to 0.3 eV (12%).", "adsorption_energy_eV": {"r²SCAN+rVV10": -4.37, "rev-vdW-DF2": -3.95, "RPBE-D3": -3.69, "HSE06-D3": -4.61, "ωB97M-V": -4.49}, "agreement": "The 5 functionals agree on the sign. They span 0.92 eV, or 21% of r²SCAN+rVV10's value.", "lower_product_from_another_start": {"about": "So in r²SCAN+rVV10 the whole adsorbate is at best metastable. The barrier to this wasn't calculated and may be high, and other products may lie lower.", "binding": "It is split into Cl3Hf (bonded to the surface's Al and O) and Cl (bonded to the surface's Al). Within the adsorbate 1 Hf–Cl bond opened. Within the slab 1 Al–O bond opened and 3 Al–O bonds formed.", "energy_from_the_same_zero_eV": {"r²SCAN+rVV10": -4.51, "rev-vdW-DF2": -4.08, "RPBE-D3": -4.03, "HSE06-D3": -4.83, "ωB97M-V": -4.58}}, "log10_of_the_desorption_rate_per_s": {"about": "Only an estimate, which takes the binding energy for the barrier. Its prefactor of 1e16 per second is assumed, and could be off by two or three powers of ten. Each 0.1 eV of error in the energy is about another, and r²SCAN+rVV10 mostly binds too strongly, so the true rate is probably higher, and may lie outside the range. A reaction may come first.", "150 °C": {"r²SCAN+rVV10": -36, "range_over_the_functionals": [-39, -28]}, "300 °C": {"r²SCAN+rVV10": -22, "range_over_the_functionals": [-25, -16]}}, "in_r²SCAN+rVV10": {"geometry": {"about": "A bond here is a distance within 0.4 Å of the sum of two covalent radii, or 0.3 Å with H.", "binding": "Its Hf is bonded to 3 O of the surface; 3 of its Cl are each bonded to 1 Al of the surface.", "bonds_to_the_surface": {"adsorbate Hf (which had bonds to 4 Cl) to surface O (which had bonds to 3 Al)": {"ang": [2.07, 2.12, 2.28], "bond_index_ICOBI": [0.59, 0.54, 0.37]}, "adsorbate Cl (which had bonds to 1 Hf) to surface Al (which had bonds to 3 O)": {"ang": [2.25, 2.27, 2.29], "bond_index_ICOBI": [0.6, 0.58, 0.56]}}, "height_of_its_lowest_Hf_over_the_outermost_Al_and_O_ang": 1.58, "its_most_changed_bonds_free_and_adsorbed_ang": {"Hf–Cl": [[2.3, 2.622], [2.3, 2.59], [2.3, 2.56], [2.3, 2.412]]}, "largest_move_in_the_slab_but_for_H_ang": {"Al": 0.42}, "shortest_distance_to_its_periodic_images_ang": 8.02}, "parts_of_the_energy_eV": {"straining_the_slab": 2.79, "straining_the_adsorbate": 4.33, "joining_the_two_in_those_shapes": -11.49}, "rVV10's_term_within_the_whole_eV": -0.63, "bader_charges_e": {"net_on_the_adsorbate's_atoms": -0.34, "at_its_closest_bonds_before_and_after": {"adsorbate Hf (which had bonds to 4 Cl)": [2.39, 2.57], "surface O (which had bonds to 3 Al)": [-1.71, -1.6], "adsorbate Cl (which had bonds to 1 Hf)": [-0.6, -0.75], "surface Al (which had bonds to 3 O)": [2.55, 2.56]}}, "dipole_of_the_free_adsorbate_debye": 0.01, "shift_of_the_vacuum_level_on_adsorption_eV": 0.53, "vibrations": {"about": "Harmonic and unscaled. The slab is fixed but for atoms bonded to the adsorbate (unless 6.5 or more times as heavy as their partner), so some modes are partly the slab's. The zero-point change is with all of it fixed. The adsorbed list has only modes with over 12% of their kinetic energy on the adsorbate, so it may lack the Hf–O and Al–Cl stretching against the surface, in which mostly the slab's lighter atom moves. Modes against the surface are rough, and those under 100 cm⁻¹ aren't listed.", "free_per_cm": [398, 396, 396, 383, 103, 103, 103, 103, 103], "adsorbed_per_cm": [369, 352, 347, 308, 246, 228, 207, 206, 194, 187, 181, 140, 138, 127], "change_of_zero_point_energy_on_adsorption_eV": 0.05}, "other_relaxed_structures": [{"binding": "Its Hf is bonded to 3 O of the surface; 3 of its Cl are each bonded to 1 Al of the surface.", "closest_bonds": ["adsorbate Hf (which had bonds to 4 Cl) to surface O (which had bonds to 3 Al), 2.20 Å", "adsorbate Hf (which had bonds to 4 Cl) to surface O (which had bonds to 3 Al), 2.20 Å"], "energy_from_the_same_zero_eV": -4.26}], "structure": {"about": "In Å, from the slab's nearest atom, with z along the outward normal.", "cell_ang": [[12.576, 0.0, 0.0], [-6.288, 10.891, 0.0], [0.0, 0.0, 28.0]], "adsorbate": ["Hf -1.33 0.26 1.57", "Cl -2.94 -1.59 2.50", "Cl -2.93 1.96 2.61", "Cl 0.12 -1.26 2.76", "Cl 0.57 1.78 2.46"], "nearest_atoms_of_the_slab": ["O 0.00 0.00 0.00", "O -2.48 -0.49 -0.04", "Al -2.42 -2.26 0.42", "Al 1.37 1.10 0.44", "O -1.65 1.86 -0.01", "Al -3.25 2.55 0.42", "O 1.01 2.61 -0.24", "Al -1.43 0.48 -1.45", "O -4.46 1.48 -0.13", "O -3.66 -3.24 -0.13", "O -0.83 -2.67 -0.10", "O 1.86 -2.02 -0.07", "O -5.21 -1.16 -0.08", "O -3.50 4.16 -0.07", "Al 0.35 -1.61 -0.95", "O 2.83 0.41 -0.07", "Al -4.11 -0.05 -0.97", "Al -0.53 3.05 -0.98"]}}, "orbital_levels_from_the_vacuum_eV": {"about": "A thin slab's edges differ from a thick crystal's, and may be those of either face. An empty level within 1.2 eV of the vacuum is left out.", "r²SCAN+rVV10": {"clean_slab_over_the_whole_zone": {"highest_filled": -6.63, "lowest_empty": -1.29}, "free_adsorbate": {"highest_filled": -8.66, "lowest_empty": -2.77}, "with_the_adsorbate_on_the_mesh": {"highest_filled": -7.01, "lowest_empty": -3.13, "shares_of_those_on_the_adsorbate": [0.37, 0.82]}}, "HSE06": {"clean_slab_over_the_whole_zone": {"highest_filled": -7.37}, "free_adsorbate": {"highest_filled": -9.29, "lowest_empty": -2.47}, "with_the_adsorbate_on_the_mesh": {"highest_filled": -7.7, "lowest_empty": -2.74, "shares_of_those_on_the_adsorbate": [0.7, 0.82]}}}, "runs_below": "They are those on the slab with its adsorbate, and any that ran out of memory. The references' had like inputs, and are left out with their warnings. The first steps were stopped after six on purpose, which the DFT code can call a failure.", "run_times": ["relaxations with a learned potential, and not DFT (145 atoms): 13 s on one shared H100.", "search for poses with the learned potential PET-MAD-S 1.6.0 and D3 (145 atoms): 1,207 s on 16 vCPUs (Intel Xeon).", "r²SCAN+rVV10 first steps from several poses in the DFT code, 2 runs (145 atoms): 175 to 425 s each on 8 vCPUs (AMD EPYC).", "r²SCAN+rVV10 relaxation (145 atoms): 93 s on 8 vCPUs (AMD EPYC).", "r²SCAN+rVV10 forces at displaced structures, for vibrations, in the DFT code (145 atoms): 2,286 s on 8 vCPUs (AMD EPYC).", "r²SCAN+rVV10 single point, 3 runs (145 atoms): 227 to 265 s each on 8 vCPUs (AMD EPYC).", "rev-vdW-DF2 and RPBE single points, 2 runs (145 atoms): 37 to 50 s each on 8 vCPUs (AMD EPYC).", "HSE06 single point, 2 runs (145 atoms): 15 to 17 s each on one H200.", "ωB97M-V single point, 2 runs (145 atoms): 24 to 28 s each on one H200."]}